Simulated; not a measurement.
{"formula": "ZrIr3", "space_group": "Pm-3m", "property": "Bader charges", "method": {"name": "r²SCAN, with Bader's analysis of the density", "program": "our DFT code", "known_error": "In our tests on over 100 crystals, our DFT code's and VASP's mean charges of an element differed by 0.01 e in the median, and by about 0.3 e at most, in perchlorates, where our DFT code's match a calculation with all the electrons."}, "notes": ["A Bader charge is not an oxidation state: in a salt it's usually smaller, and in an alloy it also counts how the atoms share the space.", "Our own script averages the atoms' charges, and gives any maximum of the density on a bond between two like atoms of a non-metal or metalloid to those atoms.", "Electrons between the atoms, as in an electride, count as an atom's unless the density has a maximum there.", "The values leave out spin–orbit coupling."], "values": {"mean_charges_e": {"Zr": 1.86, "Ir": -0.62}, "mean_basin_volumes_Å3": {"Zr": 10.9, "Ir": 17.0}}, "structure": {"cell": {"a": 3.955}, "sites": [["Zr", "1a", 0, 0, 0], ["Ir", "3c", 0, 0.5, 0.5]], "relaxed_in": "r²SCAN", "starting_structure": "a measured one from the Crystallography Open Database"}, "ground_state": {"method": "r²SCAN", "program": "our DFT code", "energy_above_hull_meV_per_atom": 0, "magnetic_order": "none"}, "run_times": {"this_property": ["Our DFT code, r²SCAN single point with Bader charges (4 atoms, 3,456 k-points): 5 s on 4 vCPUs (AMD EPYC)."]}}